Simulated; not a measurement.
{"formula": "Ba8W3Re2O24", "space_group": "R-3m", "property": "band gap", "method": {"name": "HSE06, without phonons or spin–orbit coupling, but for the values that name the coupling", "program": "dft", "known_error": "In our tests on 27 semiconductors to which it gave under 1 eV, HSE06 missed the measured gap by 0.2 eV on average."}, "notes": ["The change that spin–orbit coupling makes to the gap is from HSE06 made self-consistent with it.", "In our tests on 16 gaps under 4 eV, HSE06 with the coupling was 0.2 eV narrower than measured on average, and it can be 1 eV narrower in an ionic crystal.", "Coordinates of k are in the reciprocal axes of the conventional cell."], "caution": "Some of these results are doubtful; see the notes after them.", "values": {"band_gap_eV": 0.39, "gap_type": "direct", "valence_top_at": "Γ", "conduction_bottom_at": "Γ", "least_direct_gap_eV": 0.39, "band_gap_with_spin_orbit_eV": 0.31, "least_direct_gap_with_spin_orbit_eV": 0.31}, "structure": {"cell": {"a": 5.742, "c": 57.179}, "sites": [["Ba", "6c", 0, 0, 0.1493], ["Ba", "6c", 0, 0, 0.2288], ["Ba", "6c", 0, 0, 0.3151], ["Ba", "6c", 0, 0, 0.385], ["W", "3a", 0, 0, 0], ["W", "6c", 0, 0, 0.0826], ["Re", "6c", 0, 0, 0.4608], ["O", "18h", 0.1544, 0.8456, 0.4778], ["O", "18h", 0.1588, 0.8412, 0.9314], ["O", "18h", 0.1594, 0.8406, 0.019], ["O", "18h", 0.1632, 0.8368, 0.5589]], "relaxed_in": "r²SCAN", "starting_structure": "a calculated one from the Materials Project"}, "ground_state": {"method": "r²SCAN", "program": "dft", "energy_above_hull_meV_per_atom": 48, "band_gap_eV": 0.0, "band_gap_with_spin_orbit_eV": 0.0, "magnetic_order": "none"}, "notes_on_the_results": {"notes": ["The valence bands are as high at the zone-boundary point k = (0, 0.5, 1), to within 0.01 eV.", "In so narrow a gap the coupling may have inverted the bands, which this calculation doesn't check."]}, "run_times": {"this_property": ["HSE06 single point with band energies, 2 runs (37 atoms, 49 k-points): 60 s (bands at 5 k-points) and 68 s (bands at 3 k-points) on 32 vCPUs.", "HSE06 single point with band energies, 4 runs (37 atoms): from 41 s (16 k-points, bands at 3 k-points) to 60 s (25 k-points, bands at 3 k-points) on 16 vCPUs (AMD EPYC), summing to 3.5 min.", "HSE06 single point, 3 runs (37 atoms): from 32 s (16 k-points) to 47 s (49 k-points) on 16 vCPUs (AMD EPYC), summing to 1.9 min.", "HSE06+SOC single point with band energies, 2 runs (37 atoms, 25 k-points): 15 min (bands at 1 k-point) and 22 min (bands at 3 k-points) on 8 vCPUs (AMD EPYC).", "Together these used 7.4 vCPU-hours."]}}